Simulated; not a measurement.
{"series": "SiOC(CF3)(CHC(CF3)(O))*, on the clean faces of conductors", "what_changes": "the face", "about": "These values are gathered from the members' own records, and the series may have further members that aren't given here. A pair of members is compared in the methods that have both. The methods disagree on it if two put it in opposite orders, each by more than any stated margin, and it's otherwise too close to tell if one is within that margin. Signs are counted likewise. A percentage is null where the mean size is within the margin. Agreement between methods doesn't show that they're right.", "quantities": [{"quantity": "the energy of 2 H2O(g) + 5 CH4(g) + SiH4(g) + 6 HF(g) → SiOC(CF3)(CHC(CF3)(O))* + 16.5 H2(g), in eV", "methods_and_checks": ["Plane-wave PAW DFT. rev-vdW-DF2 made the structures and vibrations, from starts that learned potentials proposed, and r²SCAN+rVV10, optB88-vdW and RPBE are single points on those structures. optB88-vdW is close kin to rev-vdW-DF2, so their agreement shows little, and RPBE has no dispersion, so it binds large fragments too weakly. A star marks what is adsorbed. Each fragment is alone in its cell on a clean face, where a film that grows is crowded and rough. Energies are electronic, with no zero-point energy unless they say so. Against 9 binding energies of H, O and small molecules on Ru, Rh and Ir, derived from measurements, the mean absolute error was 0.33 eV (29% of the mean size) in rev-vdW-DF2, 0.49 (43%) in r²SCAN+rVV10, 0.33 (29%) in optB88-vdW and 0.29 (25%) in RPBE. In rev-vdW-DF2, all of them were too strong. RPBE's error is mostly that of NH₃ and two alkanes, which it binds too weakly or not at all. In rev-vdW-DF2, 7 differences between them of over 0.2 eV (0.61 on average) were 25% off, and 100% had the right sign. So rev-vdW-DF2 missed our pass mark (0.2 eV and 25%, with differences under 50% off and 85% right in sign). Trends between faces are barely tested. No measured case had a halogen, a precursor or a large ligand, or was on Mo or a compound."], "members": [{"member": "Cu(111)", "note": "In DFT 3 of its 4 starts didn't stay whole, and the lowest of those became cyclo[C(CF3)CHC(CF3)OSiO]*, so this minimum may be a high and short-lived one, whose energy is no guide to how strongly the face binds it.", "rev-vdW-DF2": 9.3, "r²SCAN+rVV10": 9.58, "optB88-vdW": 9.0, "RPBE": 12.84}, {"member": "Ir(100)", "note": "In DFT 1 of its 4 starts didn't stay whole, and the lowest of those became cyclo[C(CF3)(CHC(CF3)(O))OSi]*, so this minimum may be a high and short-lived one, whose energy is no guide to how strongly the face binds it.", "rev-vdW-DF2": 5.9, "r²SCAN+rVV10": 6.04, "optB88-vdW": 5.79, "RPBE": 9.4}, {"member": "Ir(111)", "note": "In DFT 1 of its 4 starts didn't stay whole, and the lowest of those became cyclo[C(CF3)CHC(CF3)OSiO]*, so this minimum may be a high and short-lived one, whose energy is no guide to how strongly the face binds it.", "rev-vdW-DF2": 6.62, "r²SCAN+rVV10": 6.71, "optB88-vdW": 6.45, "RPBE": 10.58}, {"member": "Ir(211)", "rev-vdW-DF2": 4.92, "r²SCAN+rVV10": 4.89, "optB88-vdW": 4.84, "RPBE": 8.67}, {"member": "Rh(100)", "rev-vdW-DF2": 5.98, "r²SCAN+rVV10": 6.11, "optB88-vdW": 5.73, "RPBE": 9.54}, {"member": "Rh(111)", "rev-vdW-DF2": 6.5, "r²SCAN+rVV10": 6.67, "optB88-vdW": 6.3, "RPBE": 10.45}, {"member": "Rh(211)", "rev-vdW-DF2": 5.22, "r²SCAN+rVV10": 5.29, "optB88-vdW": 5.07, "RPBE": 8.93}, {"member": "Ru(0001)", "rev-vdW-DF2": 6.39, "r²SCAN+rVV10": 6.64, "optB88-vdW": 6.24, "RPBE": 10.46}], "agreement": {"margin": 0.05, "all methods but RPBE": {"on_each_member's_sign": {"agree": 8, "disagree": 0}, "on_each_pair's_order": {"agree": 25, "disagree": 1, "too_close_to_tell": 2}}, "all methods": {"on_each_member's_sign": {"agree": 8, "disagree": 0}, "on_each_pair's_order": {"agree": 25, "disagree": 1, "too_close_to_tell": 2}}, "r²SCAN+rVV10 against rev-vdW-DF2": {"on_each_member's_sign": {"agree": 8, "disagree": 0}, "on_each_pair's_order": {"agree": 26, "disagree": 0, "too_close_to_tell": 2}, "mean_difference": 0.137, "mean_absolute_difference_as_percent_of_the_mean_size": 2.3, "mean_absolute_difference_in_changes_between_members_as_percent_of_their_mean_size": 8.3}, "optB88-vdW against rev-vdW-DF2": {"on_each_member's_sign": {"agree": 8, "disagree": 0}, "on_each_pair's_order": {"agree": 27, "disagree": 1}, "mean_difference": -0.176, "mean_absolute_difference_as_percent_of_the_mean_size": 2.8, "mean_absolute_difference_in_changes_between_members_as_percent_of_their_mean_size": 6.0}, "RPBE against rev-vdW-DF2": {"on_each_member's_sign": {"agree": 8, "disagree": 0}, "on_each_pair's_order": {"agree": 27, "disagree": 0, "too_close_to_tell": 1}, "mean_difference": 3.75, "mean_absolute_difference_as_percent_of_the_mean_size": 59.1, "mean_absolute_difference_in_changes_between_members_as_percent_of_their_mean_size": 18.3}}}]}